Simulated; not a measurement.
{"formula": "Cu3GeSe3S", "space_group": "Cm", "property": "electric field gradients and quadrupole couplings", "method": {"name": "r²SCAN", "program": "dft", "known_error": "In our tests on 74 crystals, 83 quadrupole couplings of various elements lay typically 10% from the measured ones, and within 25% four times in five, though small ones can be far off."}, "notes": ["The gradients are for atoms at rest. Vzz is the tensor's principal value of largest size. A coupling is the size of eQVzz/h, for the isotope's tabulated quadrupole moment Q (Stone, IAEA, INDC(NDS)-0833, 2021). A site's number counts its element's sites in the structure's order."], "caution": "Some of these results are doubtful; see the notes after them.", "structure": {"cell": {"a": 7.652, "b": 7.722, "c": 6.673, "beta": 124.76}, "sites": [["Cu", "2a", 0, 0, 0], ["Cu", "4b", 0.0227, 0.2633, 0.5231], ["Ge", "2a", 0.5202, 0, 0.0084], ["Se", "2a", 0.1374, 0, 0.7536], ["Se", "4b", 0.1433, 0.2472, 0.2643], ["S", "2a", 0.6397, 0, 0.763]], "relaxed_in": "r²SCAN", "starting_structure": "a calculated one from the Open Quantum Materials Database"}, "values": {"sites": {"Cu1": {"Vzz_1e21_V_per_m2": 1.7, "asymmetry": 0.54, "Vzz_axis": "at 70° to its shortest bond (to S)", "isotope": "63Cu", "quadrupole_coupling_size_MHz": 9.03, "highest_NQR_line_MHz": 4.73}, "Cu2": {"Vzz_1e21_V_per_m2": -1.43, "asymmetry": 0.86, "Vzz_axis": "at 15° to its shortest bond (to S)", "isotope": "63Cu", "quadrupole_coupling_size_MHz": 7.58, "highest_NQR_line_MHz": 4.23}, "Ge": {"Vzz_1e21_V_per_m2": 0.3, "asymmetry": 0.38, "isotope": "73Ge", "quadrupole_coupling_size_MHz": 1.43, "highest_NQR_line_MHz": 0.236}, "Se1": {"Vzz_1e21_V_per_m2": 28.5, "asymmetry": 0.05}, "Se2": {"Vzz_1e21_V_per_m2": 28.0, "asymmetry": 0.03}, "S": {"Vzz_1e21_V_per_m2": 12.0, "asymmetry": 0.06, "isotope": "33S", "quadrupole_coupling_size_MHz": 20.1, "highest_NQR_line_MHz": 10.0}}}, "ground_state": {"method": "r²SCAN", "program": "dft", "energy_above_hull_meV_per_atom": 3, "magnetic_order": "none"}, "notes_on_the_results": {"notes": ["By Löwdin's projections, Cu1's d orbitals hold 9.73 electrons, and dxy + dx²−y² − (dxz + dyz)/2 − dz² is 0.00, with z along the axis of Vzz; Cu2's d orbitals hold 9.72 electrons, and dxy + dx²−y² − (dxz + dyz)/2 − dz² is +0.02, with z along the axis of Vzz. These counts move charge from anions to cations, so they compare only between sites with like neighbours, and to about 0.03 electron. A positive imbalance makes Vzz more positive, but uneven p orbitals, which aren't counted, often outweigh it.", "At Ge, Se1, Se2 and S, a coarser mesh of k-points may change the gradient by up to a quarter, or by 0.04 × 10²¹ V/m² where it is small.", "Where the asymmetry is near 1, Vzz's sign and axis say little."]}, "run_times": {"this_property": ["r²SCAN single point with electric field gradients, 2 runs (8 atoms): 36 s (1,152 k-points) and 70 s (2,700 k-points) on 16 vCPUs (AMD EPYC).", "r²SCAN single point (8 atoms, 600 k-points): 30 s on 16 vCPUs (AMD EPYC).", "Together these used 36 vCPU-minutes."]}}